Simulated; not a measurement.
{"formula": "RbNaFe2I8", "space_group": "P-3", "property": "orbital make-up of the electronic states", "method": {"name": "r²SCAN+U+rVV10 (U = 2.5 eV on Fe), with Löwdin's projections of the states", "program": "our DFT code", "known_error": "In our tests on eleven compounds of Cr to Ni, VASP's U, which acts on other orbitals than our DFT code's, gave the d states 1 to 9 points more of the valence edge, in one made the lowest empty state another band's, and moved the d states' centre up by up to 0.4 eV and the anion's p down by up to 0.6 in the five where those were compared, while another choice of orbitals often changes a share by 10 to 60% of itself."}, "notes": ["Our DFT code projects the states on free atoms' orbitals, made orthogonal by Löwdin's method, and our own script averages over energy, so counts and shares are approximate.", "A shell's centre is the mean energy of the middle 80% of its filled states, over all its element's atoms, and its marks are the means around their 10% and 90% points. Its count includes its share of the bonds, so a formally empty shell has one too.", "Energies are from the valence-band top, and states are counted down to −12 eV, or −17 for Rb 4p and I 5p. A shell may have gaps between its marks, so its centre is a mean and needn't be a level. Weight in a distant band can pull a mark far out, and the centre too.", "The U lowers the filled states of the shell that it acts on and raises the empty ones, so these figures depend on its size.", "The shares of the highest filled and the lowest empty state are means over any states that are degenerate with them. Those within 0.3 eV can differ, since a flatter band nearby can outweigh that state.", "The rest of the states lies in shells that aren't named, such as most elements' outer s, or in no orbital, as between the atoms. Most metals' empty p shells aren't projected on, so their neighbours' counts and shares take in part of that weight.", "These states are calculated without spin–orbit coupling, which would split I 5p and Rb 4p.", "The remaining notes are on the crystal's structure and ground state.", "In our tests on five chlorides and bromides, the gap in r²SCAN with a U was up to 1.5 eV too narrow.", "With spin–orbit coupling a gap in r²SCAN+U+rVV10 is usually too narrow, so it needn't be nearer the real one than the gap without.", "r²SCAN+U+rVV10 can choose the wrong magnetic order, or give one to a crystal that really has none."], "caution": "The crystal's structure or ground state is in some doubt; see the notes after the results.", "structure": {"cell": {"a": 7.294, "c": 10.519}, "sites": [["Rb", "1a", 0, 0, 0], ["Na", "1b", 0, 0, 0.5], ["Fe", "2d", "1/3", "2/3", 0.2449], ["I", "2d", "1/3", "2/3", 0.0024], ["I", "6g", -0.0067, 0.3371, 0.3179]], "relaxed_in": "r²SCAN+U+rVV10 (U = 2.5 eV on Fe)", "starting_structure": "a calculated one from the Alexandria database"}, "values": {"filled_shells": {"Rb 4p": {"electrons_per_atom": 6.0, "centre_eV": -10.3, "lower_mark_eV": -10.3, "upper_mark_eV": -10.3}, "Fe 3d": {"electrons_per_atom": 6.1, "centre_eV": -5.37, "lower_mark_eV": -6.1, "upper_mark_eV": -1.3}, "I 5p": {"electrons_per_atom": 5.5, "centre_eV": -1.32, "lower_mark_eV": -2.9, "upper_mark_eV": -0.3}}, "shares_within_0.3_eV_of_the_valence_band_top_percent": {"I 5p": 95, "Fe 3d": 4, "the rest": 1}, "shares_within_0.3_eV_of_the_conduction_band_bottom_percent": {"Fe 3d": 67, "I 5p": 30, "the rest": 4}, "shares_of_the_highest_filled_state_percent": {"I 5p": 96, "Fe 3d": 3, "the rest": 1}, "shares_of_the_lowest_empty_state_percent": {"Fe 3d": 69, "I 5p": 27, "the rest": 4}}, "ground_state": {"method": "r²SCAN+U+rVV10", "program": "our DFT code", "energy_above_hull_meV_per_atom": 61, "magnetic_order": "antiferromagnetic"}, "notes_on_the_results": {"notes": ["The highest energy at which Rb 4p holds most of the states is −10.23 eV, and the next band begins 4.10 eV above that.", "The remaining notes are on the crystal's structure and ground state.", "In its magnetic order, a distortion shifts atoms by up to 0.01 Å, which is averaged out in the structure that is given.", "The ground state's band edges weren't searched for again with spin–orbit coupling, so its gap with that may be too wide."]}, "run_times": {"this_property": ["Our DFT code, r²SCAN+U+rVV10 single point with density of states (24 atoms, 36 k-points, 240-point k-mesh for the density of states, spin-polarised): 8.1 min on 16 vCPUs (Intel Xeon)."]}}